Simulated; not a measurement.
{"formula": "Pb3Mg3(TeO6)(PO4)2", "space_group": "P321", "property": "Seebeck coefficient against doping and temperature", "of": {"carriers": "electrons"}, "method": {"name": "Boltzmann equation at a constant relaxation time, on r²SCAN's bands with spin–orbit coupling", "program": "The DFT code and BoltzTraP2 26.3.1", "known_error": "In our only tests with gaps over 1 eV in r²SCAN, on three oxides and TiCoSb, whose gaps reach 2.2 eV, it fell short of all 14 measured coefficients, typically by a third."}, "notes": ["BoltzTraP2 interpolated the bands from 62 k-points that symmetry leaves distinct, and misses further points near the edges by about 3 meV.", "Each mass is that of one parabolic band with as many electrons and the same conductivity or Seebeck coefficient.", "The values without an axis are for grains of all orientations side by side.", "While one sign of carrier conducts, the coefficient depends on how the relaxation time changes with energy, and not on its length. The second set of values has scattering in proportion to the density of states, which in doped crystals missed measurements by more, nearly always falling short, and sometimes had the wrong sign.", "The highest power factor is sought among the dopings of 10¹⁷ to 10²¹ per cm³ that give the coefficient the carriers' own sign, and leave the Fermi level within 0.5 eV of the gap.", "Doping only moves the Fermi level in the static crystal's bands, which is crude at 10²¹ per cm³. Phonon drag and polarons are left out, and whether the crystal can be so doped or so heated isn't calculated.", "The remaining notes are on the crystal's structure and ground state.", "The gap in r²SCAN is typically 20 to 30% too narrow, by our tests.", "With spin–orbit coupling a gap in r²SCAN is usually too narrow, so it needn't be nearer the real one than the gap without."], "values": {"net_doping_per_cm3": [1e+18, 1e+19, 1e+20, 1e+21], "seebeck_coefficient_microvolt_per_K": {"300 K": [-428, -235, -81, -16], "600 K": [-519, -322, -143, -28], "900 K": [-572, -374, -187, -40]}, "seebeck_coefficient_with_scattering_by_density_of_states_microvolt_per_K": {"300 K": [-378, -189, -50, 9], "600 K": [-466, -271, -98, 16], "900 K": [-516, -319, -134, 13]}, "seebeck_coefficient_by_axis_microvolt_per_K": {"a": {"300 K": [-428, -235, -81, -13], "600 K": [-518, -322, -142, -24], "900 K": [-570, -373, -185, -34]}, "c": {"300 K": [-427, -235, -82, -19], "600 K": [-520, -324, -145, -35], "900 K": [-574, -377, -190, -49]}}, "conductivity_over_relaxation_time_1e18_per_ohm_m_s": {"300 K": [0.045, 0.45, 4.2, 28], "600 K": [0.043, 0.42, 4.0, 26], "900 K": [0.04, 0.4, 3.8, 24]}, "conductivity_over_relaxation_time_by_axis_1e18_per_ohm_m_s": {"a": {"300 K": [0.043, 0.43, 4.1, 26], "600 K": [0.041, 0.41, 3.9, 24], "900 K": [0.038, 0.38, 3.6, 22]}, "c": {"300 K": [0.049, 0.48, 4.6, 33], "600 K": [0.046, 0.46, 4.4, 31], "900 K": [0.044, 0.43, 4.2, 28]}}, "fermi_level_above_the_conduction_band_bottom_eV": {"300 K": [-0.06, 0.0, 0.12, 0.48], "600 K": [-0.18, -0.06, 0.1, 0.47], "900 K": [-0.33, -0.15, 0.06, 0.44]}, "conductivity_mass_in_electron_masses": {"300 K": [0.63, 0.63, 0.67, 1.0], "600 K": [0.66, 0.66, 0.7, 1.1], "900 K": [0.71, 0.71, 0.75, 1.2]}, "seebeck_mass_in_electron_masses": {"300 K": [0.6, 0.6, 0.61, 0.52], "600 K": [0.61, 0.61, 0.62, 0.47], "900 K": [0.61, 0.61, 0.61, 0.45]}, "highest_power_factor_over_relaxation_time_1e10_W_per_m_K2_s": {"300 K": 3.1, "600 K": 8.3, "900 K": 14}, "doping_at_that_power_factor_per_cm3": {"300 K": 4e+19, "600 K": 1e+20, "900 K": 2e+20}, "seebeck_coefficient_at_that_power_factor_microvolt_per_K": {"300 K": -136, "600 K": -141, "900 K": -153}, "gap_of_these_bands_eV": 3.65}, "structure": {"cell": {"a": 8.426, "c": 5.217}, "sites": [["Pb", "3e", 0.4026, 0, 0], ["Mg", "3f", 0.7493, 0, 0.5], ["P", "2d", "1/3", "2/3", 0.5472], ["Te", "1a", 0, 0, 0], ["O", "2d", "1/3", "2/3", 0.2542], ["O", "6g", 0.0878, 0.213, 0.2147], ["O", "6g", 0.1954, 0.7199, 0.6576]], "relaxed_in": "r²SCAN", "starting_structure": "a measured one from the Crystallography Open Database"}, "ground_state": {"method": "r²SCAN", "program": "dft", "energy_above_hull_meV_per_atom": 0, "magnetic_order": "none"}, "notes_on_the_results": {"notes": ["The bands have a gap of 3.65 eV, against a gap of 3.91 eV without spin–orbit coupling.", "Within 0.3 eV of their bottom, the conduction bands have minima at A (one valley). Valleys with a barrier of under 15 meV between them count as one."]}, "run_times": {"this_property": ["r²SCAN+SOC single point with band energies, 3 runs (23 atoms, 36 k-points): from 12 s (bands at 4 k-points) to 1.8 min (bands at 68 k-points) on 16 vCPUs, summing to 3.1 min.", "BoltzTraP2, band interpolation and Boltzmann transport (23 atoms, 30 bands, 62 irreducible k-points): 9 s on 4 vCPUs (AMD EPYC).", "BoltzTraP2, band interpolation and search for valleys (23 atoms, 30 bands, 62 irreducible k-points): 2 s on 4 vCPUs (AMD EPYC).", "Together these used 51 vCPU-minutes."]}}